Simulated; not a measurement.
{"formula": "SrPbAc2O6", "space_group": "R3", "property": "relaxed structure and formation energy", "method": {"name": "r²SCAN", "program": "dft", "known_error": "On oxides and halides in our tests, it missed measured formation enthalpies by 0.07 eV per atom and volumes by 1% on average."}, "notes": ["A learned potential took the relaxation's first steps, and DFT finished it. No distortion of lower symmetry was looked for, except any that an order of spins or orbitals brings, so the crystal may be unstable against one.", "The values with spin–orbit coupling rest on a further run, with no atom moved. All the others leave it out. In our tests on four compounds of Pb, formation energies lay 0.12 eV per atom below measured enthalpies on average without the coupling, and 0.03 below with it.", "The hull is built from a list of measured and predicted phases of these elements, in the same method. Most of those were relaxed by a learned potential and then loosely by DFT, which in a few left the potential's cell as it was.", "Without spin–orbit coupling, which lowers free atoms of Tl, Pb, Bi and Po, the cohesive energy is too high.", "A label such as Ac1 counts that element's sites, in the structure's order.", "The formation energy is relative to fcc Sr (ferromagnetic in r²SCAN, unlike the real metal; the moments lower that metal by about 8 meV per Sr atom), fcc Pb, fcc Ac and O₂ molecules.", "Our list of phases has no other structure of this formula, so none was compared.", "Actinium has no stable isotope, so this crystal is radioactive.", "The gap in r²SCAN is typically 20 to 30% too narrow, by our tests."], "values": {"formation_energy_eV_per_atom": -2.731, "energy_above_hull_meV_per_atom": 49, "cohesive_energy_eV_per_atom": 5.6, "band_gap_eV": 2.55, "gap_is_direct": false, "least_direct_gap_eV": 2.96, "density_g_per_cm3": 8.17, "volume_Å3_per_atom": 17.17, "magnetic_order": "none", "formation_energy_with_spin_orbit_eV_per_atom": -2.704, "band_gap_with_spin_orbit_eV": 2.53, "least_direct_gap_with_spin_orbit_eV": 2.81, "dimensions_of_bonding": 3, "is_polar": true, "nearest_neighbours_Å": {"Pb–O": 2.18, "Sr–O": 2.41, "Ac–O": 2.46}, "neighbours": {"Sr": "6 O (3 at 2.41 and 3 at 2.52 Å) [SrO₆ octahedron, angles 82 to 104°]", "Pb": "6 O (3 at 2.18 and 3 at 2.23 Å) [PbO₆ octahedron, angles 82 to 100°]", "Ac1": "6 O (3 at 2.53 and 3 at 2.60 Å)", "Ac2": "6 O (3 at 2.46 and 3 at 2.70 Å)", "O1": "1 Pb at 2.18 Å, 1 Sr at 2.52 Å and 2 Ac at 2.53 and 2.70 Å", "O2": "1 Pb at 2.23 Å, 1 Sr at 2.41 Å and 2 Ac at 2.46 and 2.60 Å"}, "shortest_distances_of_other_pairs_Å": {"Pb–Ac": 3.44, "Sr–Ac": 3.57}, "lowest_mixture_of_other_formulas": [{"formula": "Ac2O3", "space_group": "P-3m1", "share_of_atoms": 0.375, "formation_energy_eV_per_atom": -3.6, "structure_is_from": "the Materials Project"}, {"formula": "Sr2PbO4", "space_group": "Pbam", "share_of_atoms": 0.35, "formation_energy_eV_per_atom": -2.272, "structure_is_from": "the Materials Project"}, {"formula": "Pb2Ac2O7", "space_group": "Fd-3m", "share_of_atoms": 0.275, "formation_energy_eV_per_atom": -2.308, "structure_is_by_analogy": true}], "energy_above_that_mixture_meV_per_atom": 49}, "structure": {"cell": {"a": 6.215, "c": 15.392}, "sites": [["Sr", "3a", 0, 0, 0], ["Pb", "3a", 0, 0, 0.4925], ["Ac", "3a", 0, 0, 0.2693], ["Ac", "3a", 0, 0, 0.7681], ["O", "9b", 0.0594, 0.3353, 0.5591], ["O", "9b", 0.0746, 0.6901, 0.0647]], "relaxed_in": "r²SCAN", "before_relaxation": {"source": "a calculated one from the Alexandria database", "space_group": "R3", "cell": {"a": 6.248, "c": 15.78}, "sites": [["Sr", "3a", 0, 0, 0], ["Pb", "3a", 0, 0, 0.4912], ["Ac", "3a", 0, 0, 0.272], ["Ac", "3a", 0, 0, 0.772], ["O", "9b", 0.0553, 0.3386, 0.5566], ["O", "9b", 0.0696, 0.6837, 0.0624]]}}, "notes_on_the_results": {"notes": ["Through its 6 O, Sr shares a face with 1 Ac, edges with 3 Ac, and corners with 6 Pb and 3 Ac. Through its 6 O, Pb shares a face with 1 Ac, edges with 3 Ac, and corners with 6 Sr and 3 Ac. Through its 6 O, Ac1 shares a face with 1 Pb, edges with 3 Sr, and corners with 3 Pb and 6 Ac (Ac–O–Ac 116 to 121°). Through its 6 O, Ac2 shares a face with 1 Sr, edges with 3 Pb, and corners with 3 Sr and 6 Ac (Ac–O–Ac 116 to 121°).", "No moments survive from a start with parallel spins.", "The band gap is indirect, from the zone-boundary point k = (0.5, 0, 0.5) to Γ. The least direct gap lies at Γ. Here k is in the reciprocal axes of the conventional cell."]}, "run_times": {"relaxation_and_ground_state": ["The learned potential PET-MAD, first guess at the structure, which DFT may not use (10 atoms): 13 s on 4 vCPUs (AMD EPYC).", "r²SCAN single point, 3 runs (10 atoms): from 11 s (50 k-points) to 39 s (4×4×4 k-mesh, spin-polarised) on 4 vCPUs (Intel Xeon), summing to 83 s.", "r²SCAN relaxation (10 atoms, 4×4×4 k-mesh, 8 steps): 66 s on 4 vCPUs (Intel Xeon).", "r²SCAN single point with band energies, 2 runs (10 atoms, 4×4×4 k-mesh): 21 s (bands at 25 k-points) and 46 s (bands at 80 k-points) on 4 vCPUs (Intel Xeon).", "r²SCAN+SOC single point with band energies (10 atoms, 50 k-points, bands at 10 k-points): 41 s on 16 vCPUs (Intel Xeon).", "Together these used 26 vCPU-minutes."]}}